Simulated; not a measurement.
{"material": "Gd on CdZnTe₂(001)", "family": "semiconductors under one contact", "design": {"semiconductor": "CdZnTe2", "face": "(001)", "contact": "Gd"}, "name": "Gd on CdZnTe₂(001)", "semiconductor": "CdZnTe2", "semiconductor_face": "(001)", "contact": "Gd", "contact_structure": "hcp", "contact_space_group": "P6_3/mmc", "spin": "none, so any magnetic order is left out", "terminating_element": null, "segregated_element": null, "method": "Periodic cells of alternating semiconductor and contact, each with two interfaces and its own orientation of the contact, which takes the strain. The learned potential PET-MAD chose each cell's endings and arrangement. Our DFT code then relaxed all but the semiconductor's middle in r²SCAN (PAW, 480 eV). A barrier joins r²SCAN's Fermi level to the bulk's HSE06 band edges through the electrostatic potential in that middle, with spin–orbit coupling in the valence edge. It and the interface energy are means of the cell's two interfaces. The interface energy is against the bulk semiconductor and the strained contact, whose strain energy is the learned potential's, at the chemical potentials given, which are in the middle of any range that is left free, and against the pure element for any added atoms. That with no reservoir has each cell at the potentials that favour it least, of those that the two crystals allow with the difference between the two mixed elements held as given. A relaxation has settled once its forces are under 0.12 eV/Å and the next step promises under 0.03 eV, or once they are under 0.35 eV/Å and two steps have gained under 0.03 eV.", "check_against_measurements": {"summary": "The calculated electron barriers were compared with 84 published values, for cleanly laid metals and a few silicides on 16 semiconductors, and their difference between two semiconductors under one contact was 0.42 eV off (root mean square), or 0.38 eV without two partly finished cases. Diamond, SiC, GaN and ZnO were then set aside, as their barriers had been 0.6 to 1.2 eV off in separate checks of changing the contact, and on the other eleven it was 0.30 eV off, against 0.58 eV for predicting none, with barriers that were 0.16 eV too low on average, and nearly 0.4 eV on ZnS, ZnTe and CdTe. The difference between two contacts on one III–V crystal was worse than predicting none, and so was that between two nitrides or other such compounds on Si or Ge. On Ge, counting a later comparison, six of the seven contacts that were calculated under 0.35 eV measure 0.49 to 0.60. The ordered alloys, InAs, GaSb, AlSb, AlP, BP, BAs, BeTe, CdSe, the polar faces of CdS, compound contacts on any of these but Si and Ge, hole barriers, interface energies and the effect of changing the face are unchecked.", "properties": {"electron barrier": {"bar": "missed, with an error in a change of 0.42 eV, against a bar of 0.40 and 1.50 for predicting no change, once two partly finished cases are counted", "least_change_taken_as_resolved": "0.45 eV"}}, "failed": {"a barrier's change between two contacts on one III–V crystal": "an error in a change of 0.22 eV, against a bar of 0.40 and 0.17 for predicting no change", "a barrier's change between two nitrides or other such compounds on Si or Ge": "an error in a change of 0.36 eV, against a bar of 0.40 and 0.26 for predicting no change"}}, "known_limit": "Where our DFT code holds a lanthanide's 4f shell in the core, it uses pslibrary's PAW files with an added f projector. That projector was set by agreement with VASP, so a repeat in VASP isn't wholly independent.", "notes": ["the 4f electrons of Gd are held in the core, as for a trivalent atom", "every interface is clean and at 0 K; the search lets the outer 3 to 4 Å of each crystal mix, which for a reactive metal can take up most or all of the contact, as that may be only 11 Å thick", "the search is short and can miss the lowest arrangement, and the barriers have no image lowering or band bending", "the k-mesh is shifted to leave out the zone's centre, so states at a band's very edge aren't sampled; a negative barrier means that the Fermi level lies in the band, and its size is rough", "VASP supplied the band edges' small steps from the k-mesh to the true extrema, and the spin–orbit shift", "the learned potential was given Y in place of Gd", "the two mixed elements' chemical potentials differ as the energies of formation of CdTe and ZnTe do, or as nearly as the contact allows", "CdZnTe₂ is an ordered crystal, which stands for the alloy with equal parts", "a parent compound's calculated gap is 0.2 to 0.4 eV too narrow, so this crystal's is probably narrower than the real alloy's"], "caution": "Some of these results are doubtful; see the notes after them.", "electron_barrier_eV": 0.38, "hole_barrier_eV": 1.1, "hse06_band_gap_eV": 1.48, "interface_energy_J_per_m2": -2.04, "interface_energy_with_no_reservoir_J_per_m2": -1.64, "values_are": "means over the cells", "cells_without_a_result": 0, "barrier_standard_error_eV": 0.2, "barrier_standard_error_is": "from the difference between a cell's two interfaces", "chemical_potentials_against_the_elements_eV": {"Cd": -0.56, "Zn": -0.56, "Te": -0.56, "Gd": 0.0}, "cells": [{"contact_face": "(0001)", "contact_strains_percent": [3.3, -0.6], "area_angstrom2": 59.9, "formula": "Cd12Gd23Te30Zn12", "electron_barrier_eV": 0.44, "hole_barrier_eV": 1.04, "interface_energy_J_per_m2": -2.12, "rough_electron_barriers_at_the_semiconductors_upper_and_lower_faces_from_the_field_in_its_middle_eV": [0.08, 0.8], "k_mesh": [4, 4, 1], "largest_force_eV_per_angstrom": 0.077, "relaxation_settled": true, "thickest_mixed_layer_angstrom": 5.7, "contact_atoms": 23, "contact_atoms_over_3.6_angstrom_from_the_semiconductors": 5, "structure_from_the_learned_potential": {"lattice_angstrom": [[4.468, 4.468, 0.0], [-8.936, 4.468, 0.0], [3.696, -0.378, 41.558]], "species": ["Gd", "Gd", "Gd", "Gd", "Gd", "Te", "Te", "Te", "Gd", "Gd", "Gd", "Te", "Cd", "Cd", "Gd", "Cd", "Te", "Te", "Te", "Zn", "Zn", "Zn", "Te", "Te", "Te", "Cd", "Cd", "Cd", "Te", "Te", "Te", "Zn", "Zn", "Zn", "Te", "Te", "Te", "Cd", "Cd", "Cd", "Te", "Te", "Te", "Zn", "Zn", "Zn", "Te", "Te", "Te", "Cd", "Cd", "Cd", "Te", "Te", "Te", "Zn", "Gd", "Gd", "Te", "Te", "Te", "Gd", "Gd", "Te", "Zn", "Te", "Zn", "Gd", "Gd", "Gd", "Gd", "Gd", "Gd", "Gd", "Gd", "Gd", "Gd"], "cartesian_positions_angstrom": [[-2.156, 1.401, -17.686], [-4.849, 4.346, -17.547], [-3.74, 7.647, -17.483], [-1.223, 4.976, -17.411], [1.322, 2.384, -17.421], [-5.539, 6.702, -15.112], [-1.209, 7.152, -15.086], [-1.041, 2.692, -15.035], [1.099, 4.899, -14.39], [-3.218, 4.89, -14.146], [-7.926, 4.712, -14.076], [2.964, 4.364, -12.148], [-0.827, 5.618, -12.043], [-3.172, 7.263, -11.627], [-2.161, 2.628, -11.232], [-6.703, 5.753, -11.18], [-0.016, 6.728, -9.385], [0.061, 2.272, -9.3], [-4.604, 6.655, -9.254], [-4.458, 4.472, -7.812], [-0.026, -0.008, -7.845], [0.026, 4.499, -7.838], [-6.702, 4.468, -6.376], [2.234, 4.468, -6.376], [-2.234, 4.468, -6.376], [-2.234, 6.702, -4.653], [-6.702, 6.702, -4.653], [-2.234, 2.234, -4.653], [-4.468, 2.234, -2.929], [-4.468, 6.702, -2.929], [0.0, 2.234, -2.929], [-4.468, 4.468, -1.464], [0.0, 0.0, -1.464], [0.0, 4.468, -1.464], [-6.702, 4.468, 0.0], [2.234, 4.468, 0.0], [-2.234, 4.468, 0.0], [-2.234, 6.702, 1.724], [-6.702, 6.702, 1.724], [-2.234, 2.234, 1.724], [-4.468, 2.234, 3.447], [-4.468, 6.702, 3.447], [0.0, 2.234, 3.447], [-4.468, 4.468, 4.912], [0.0, 0.0, 4.912], [0.0, 4.468, 4.912], [-6.702, 4.468, 6.376], [2.234, 4.468, 6.376], [-2.234, 4.468, 6.376], [-2.247, 6.633, 8.062], [-6.7, 6.751, 8.033], [-2.24, 2.243, 8.149], [-4.499, 6.677, 9.847], [-4.509, 2.279, 9.896], [0.092, 2.151, 9.942], [2.756, 4.435, 10.818], [-6.791, 4.278, 10.839], [0.172, 4.522, 12.158], [-2.164, 6.428, 12.922], [-6.478, 6.326, 13.156], [-2.086, 2.331, 13.304], [-4.758, 3.957, 14.215], [0.345, 1.84, 15.306], [0.066, 4.849, 15.784], [-2.498, 2.335, 16.016], [-7.2, 3.735, 16.239], [-2.918, 4.808, 16.515], [-4.732, 2.844, 17.996], [2.397, 4.65, 18.174], [-1.059, 3.557, 18.42], [-3.876, 6.547, 18.599], [-7.382, 5.551, 18.749], [-6.626, 3.397, 21.27], [-3.225, 4.391, 21.19], [-0.598, 1.732, 21.299], [-5.846, 7.198, 21.271], [0.435, 5.298, 21.095]]}, "structure_relaxed_in_r2scan": {"lattice_angstrom": [[4.468, 4.468, 0.0], [-8.936, 4.468, 0.0], [3.696, -0.382, 41.659]], "species": ["Gd", "Gd", "Gd", "Gd", "Gd", "Te", "Te", "Te", "Gd", "Gd", "Gd", "Te", "Cd", "Cd", "Gd", "Cd", "Te", "Te", "Te", "Zn", "Zn", "Zn", "Te", "Te", "Te", "Cd", "Cd", "Cd", "Te", "Te", "Te", "Zn", "Zn", "Zn", "Te", "Te", "Te", "Cd", "Cd", "Cd", "Te", "Te", "Te", "Zn", "Zn", "Zn", "Te", "Te", "Te", "Cd", "Cd", "Cd", "Te", "Te", "Te", "Zn", "Gd", "Gd", "Te", "Te", "Te", "Gd", "Gd", "Te", "Zn", "Te", "Zn", "Gd", "Gd", "Gd", "Gd", "Gd", "Gd", "Gd", "Gd", "Gd", "Gd"], "cartesian_positions_angstrom": [[-2.084, 1.37, -17.737], [-4.866, 4.366, -17.591], [-3.737, 7.618, -17.533], [-1.202, 4.99, -17.456], [1.344, 2.434, -17.515], [-5.55, 6.7, -15.155], [-1.298, 7.169, -15.136], [-0.99, 2.72, -15.092], [1.068, 5.019, -14.383], [-3.268, 4.829, -14.138], [-7.95, 4.706, -14.064], [2.974, 4.408, -12.144], [-0.808, 5.779, -12.073], [-3.273, 7.183, -11.67], [-2.181, 2.683, -11.212], [-6.636, 5.696, -11.25], [-0.037, 6.714, -9.336], [0.104, 2.254, -9.316], [-4.605, 6.648, -9.239], [-4.456, 4.472, -7.808], [-0.031, -0.003, -7.867], [0.025, 4.46, -7.848], [-6.702, 4.468, -6.376], [2.234, 4.468, -6.376], [-2.234, 4.468, -6.376], [-2.234, 6.702, -4.653], [-6.702, 6.702, -4.653], [-2.234, 2.234, -4.653], [-4.468, 2.234, -2.929], [-4.468, 6.702, -2.929], [0.0, 2.234, -2.929], [-4.468, 4.468, -1.464], [0.0, 0.0, -1.464], [0.0, 4.468, -1.464], [-6.702, 4.468, 0.0], [2.234, 4.468, 0.0], [-2.234, 4.468, 0.0], [-2.234, 6.702, 1.724], [-6.702, 6.702, 1.724], [-2.234, 2.234, 1.724], [-4.468, 2.234, 3.447], [-4.468, 6.702, 3.447], [0.0, 2.234, 3.447], [-4.468, 4.468, 4.912], [0.0, 0.0, 4.912], [0.0, 4.468, 4.912], [-6.702, 4.468, 6.376], [2.234, 4.468, 6.376], [-2.234, 4.468, 6.376], [-2.232, 6.629, 8.07], [-6.721, 6.751, 8.049], [-2.241, 2.246, 8.149], [-4.506, 6.65, 9.83], [-4.494, 2.296, 9.869], [0.069, 2.138, 9.934], [2.728, 4.412, 10.67], [-6.796, 4.265, 10.825], [0.232, 4.516, 12.188], [-2.19, 6.425, 12.931], [-6.516, 6.385, 13.11], [-2.084, 2.325, 13.282], [-4.77, 4.02, 14.19], [0.384, 1.847, 15.344], [0.054, 4.88, 15.812], [-2.485, 2.354, 15.994], [-7.191, 3.722, 16.264], [-2.95, 4.79, 16.54], [-4.769, 2.808, 18.019], [2.367, 4.649, 18.156], [-1.045, 3.55, 18.448], [-3.892, 6.511, 18.642], [-7.397, 5.546, 18.783], [-6.573, 3.396, 21.292], [-3.211, 4.392, 21.234], [-0.58, 1.716, 21.374], [-5.848, 7.234, 21.303], [0.456, 5.336, 21.095]]}}, {"contact_face": "(0001)", "contact_strains_percent": [-0.6, -4.3], "area_angstrom2": 99.8, "formula": "Cd20Gd43Te48Zn20", "electron_barrier_eV": 0.31, "hole_barrier_eV": 1.16, "interface_energy_J_per_m2": -1.96, "rough_electron_barriers_at_the_semiconductors_upper_and_lower_faces_from_the_field_in_its_middle_eV": [0.49, 0.14], "k_mesh": [4, 2, 1], "largest_force_eV_per_angstrom": 0.071, "relaxation_settled": true, "thickest_mixed_layer_angstrom": 3.7, "contact_atoms": 43, "contact_atoms_over_3.6_angstrom_from_the_semiconductors": 10, "structure_from_the_learned_potential": {"lattice_angstrom": [[4.468, 4.468, 0.0], [-13.403, 8.936, 0.0], [3.858, 0.377, 41.271]], "species": ["Gd", "Gd", "Gd", "Gd", "Gd", "Gd", "Gd", "Gd", "Gd", "Te", "Te", "Te", "Te", "Te", "Gd", "Gd", "Gd", "Gd", "Gd", "Cd", "Te", "Gd", "Gd", "Cd", "Gd", "Cd", "Cd", "Cd", "Te", "Te", "Te", "Te", "Te", "Zn", "Zn", "Zn", "Zn", "Zn", "Te", "Te", "Te", "Te", "Te", "Cd", "Cd", "Cd", "Cd", "Cd", "Te", "Te", "Te", "Te", "Te", "Zn", "Zn", "Zn", "Zn", "Zn", "Te", "Te", "Te", "Te", "Te", "Cd", "Cd", "Cd", "Cd", "Cd", "Te", "Te", "Te", "Te", "Te", "Zn", "Zn", "Zn", "Zn", "Zn", "Te", "Te", "Te", "Te", "Te", "Cd", "Cd", "Cd", "Cd", "Cd", "Te", "Te", "Te", "Te", "Te", "Zn", "Zn", "Gd", "Zn", "Zn", "Te", "Zn", "Gd", "Gd", "Te", "Te", "Gd", "Gd", "Gd", "Gd", "Gd", "Te", "Te", "Te", "Te", "Gd", "Gd", "Gd", "Gd", "Gd", "Gd", "Gd", "Gd", "Gd", "Gd", "Gd", "Gd", "Gd", "Gd", "Gd", "Gd", "Gd", "Gd"], "cartesian_positions_angstrom": [[-7.683, 9.794, -17.595], [3.057, 3.254, -17.54], [0.612, 5.8, -17.472], [-5.211, 7.152, -17.501], [-0.258, 2.095, -17.345], [-1.917, 8.294, -17.289], [-8.73, 6.281, -17.333], [-2.706, 4.639, -17.304], [-11.18, 8.7, -17.302], [-0.243, 4.137, -14.948], [-8.77, 8.575, -15.008], [-8.97, 13.062, -14.85], [-4.398, 8.657, -14.802], [-4.464, 3.998, -14.679], [-6.574, 6.296, -14.244], [-2.297, 1.766, -14.156], [-11.163, 10.717, -14.222], [-6.581, 11.012, -14.152], [-2.313, 6.367, -14.049], [1.157, 3.659, -11.954], [-10.815, 8.762, -11.949], [-4.133, 8.721, -11.638], [-4.831, 4.49, -11.548], [-1.941, 3.081, -11.406], [4.19, 4.605, -11.367], [-6.938, 7.166, -11.342], [-2.07, 6.127, -11.084], [-6.927, 10.22, -11.025], [-9.152, 11.183, -9.415], [-9.011, 6.588, -9.345], [0.062, 2.276, -9.297], [-4.516, 6.683, -9.286], [0.17, 6.752, -9.359], [-8.96, 8.926, -7.85], [-4.474, 4.395, -7.78], [-4.453, 8.968, -7.764], [0.027, -0.067, -7.85], [0.006, 4.524, -7.794], [-11.169, 8.936, -6.376], [-2.234, 8.936, -6.376], [-6.702, 8.936, -6.376], [2.234, 4.468, -6.376], [-2.234, 4.468, -6.376], [-6.702, 11.169, -4.653], [-2.234, 6.702, -4.653], [-6.702, 6.702, -4.653], [-11.169, 11.169, -4.653], [-2.234, 2.234, -4.653], [-8.936, 6.702, -2.929], [0.0, 6.702, -2.929], [-4.468, 6.702, -2.929], [-8.936, 11.169, -2.929], [0.0, 2.234, -2.929], [-8.936, 8.936, -1.464], [-4.468, 4.468, -1.464], [-4.468, 8.936, -1.464], [0.0, 0.0, -1.464], [0.0, 4.468, -1.464], [-11.169, 8.936, 0.0], [-2.234, 8.936, 0.0], [-6.702, 8.936, 0.0], [2.234, 4.468, 0.0], [-2.234, 4.468, 0.0], [-6.702, 11.169, 1.724], [-2.234, 6.702, 1.724], [-6.702, 6.702, 1.724], [-11.169, 11.169, 1.724], [-2.234, 2.234, 1.724], [-8.936, 6.702, 3.447], [0.0, 6.702, 3.447], [-4.468, 6.702, 3.447], [-8.936, 11.169, 3.447], [0.0, 2.234, 3.447], [-8.936, 8.936, 4.912], [-4.468, 4.468, 4.912], [-4.468, 8.936, 4.912], [0.0, 0.0, 4.912], [0.0, 4.468, 4.912], [-11.169, 8.936, 6.376], [-2.234, 8.936, 6.376], [-6.702, 8.936, 6.376], [2.234, 4.468, 6.376], [-2.234, 4.468, 6.376], [-6.89, 11.151, 8.034], [-2.332, 6.676, 8.092], [-6.532, 6.715, 8.034], [-11.269, 11.192, 8.166], [-2.112, 2.194, 8.121], [-8.879, 6.637, 9.597], [-8.976, 11.449, 9.805], [-0.017, 6.869, 9.806], [-0.104, 2.549, 10.064], [-4.478, 6.576, 10.008], [-9.366, 9.052, 10.385], [-2.065, 5.7, 11.36], [-4.987, 4.302, 12.136], [-2.023, 3.368, 12.337], [0.339, 5.753, 12.377], [2.64, 4.297, 12.54], [-3.541, 7.408, 12.573], [-8.328, 6.883, 12.523], [0.651, 2.022, 12.96], [-5.926, 8.995, 12.801], [-10.653, 8.798, 12.717], [-2.05, 5.63, 14.303], [2.001, 6.11, 14.887], [-7.012, 10.857, 14.838], [-5.704, 6.786, 14.994], [-3.403, 8.922, 15.03], [-4.612, 3.864, 15.31], [-0.077, 3.724, 15.721], [-8.591, 13.294, 15.671], [-8.732, 7.589, 15.659], [-2.452, 4.052, 17.915], [-10.908, 8.083, 18.024], [-1.48, 7.636, 18.047], [-9.768, 11.572, 17.991], [-7.249, 9.05, 18.044], [-0.03, 1.673, 18.163], [-3.872, 10.136, 18.204], [-4.741, 6.61, 18.203], [1.043, 5.127, 18.321], [-6.814, 7.14, 20.944], [-3.394, 8.079, 21.012], [-9.353, 9.51, 20.94], [-5.915, 10.567, 20.959], [1.594, 3.073, 20.981], [-8.458, 13.029, 20.931], [-0.972, 5.505, 20.993], [-1.986, 2.158, 21.058], [-4.435, 4.575, 20.967]]}, "structure_relaxed_in_r2scan": {"lattice_angstrom": [[4.468, 4.468, 0.0], [-13.403, 8.936, 0.0], [3.88, 0.335, 41.394]], "species": ["Gd", "Gd", "Gd", "Gd", "Gd", "Gd", "Gd", "Gd", "Gd", "Te", "Te", "Te", "Te", "Te", "Gd", "Gd", "Gd", "Gd", "Gd", "Cd", "Te", "Gd", "Gd", "Cd", "Gd", "Cd", "Cd", "Cd", "Te", "Te", "Te", "Te", "Te", "Zn", "Zn", "Zn", "Zn", "Zn", "Te", "Te", "Te", "Te", "Te", "Cd", "Cd", "Cd", "Cd", "Cd", "Te", "Te", "Te", "Te", "Te", "Zn", "Zn", "Zn", "Zn", "Zn", "Te", "Te", "Te", "Te", "Te", "Cd", "Cd", "Cd", "Cd", "Cd", "Te", "Te", "Te", "Te", "Te", "Zn", "Zn", "Zn", "Zn", "Zn", "Te", "Te", "Te", "Te", "Te", "Cd", "Cd", "Cd", "Cd", "Cd", "Te", "Te", "Te", "Te", "Te", "Zn", "Zn", "Gd", "Zn", "Zn", "Te", "Zn", "Gd", "Gd", "Te", "Te", "Gd", "Gd", "Gd", "Gd", "Gd", "Te", "Te", "Te", "Te", "Gd", "Gd", "Gd", "Gd", "Gd", "Gd", "Gd", "Gd", "Gd", "Gd", "Gd", "Gd", "Gd", "Gd", "Gd", "Gd", "Gd", "Gd"], "cartesian_positions_angstrom": [[-7.687, 9.862, -17.735], [3.022, 3.301, -17.621], [0.593, 5.859, -17.534], [-5.24, 7.184, -17.57], [-0.274, 2.122, -17.407], [-1.949, 8.313, -17.339], [-8.725, 6.356, -17.415], [-2.751, 4.662, -17.381], [-11.17, 8.727, -17.376], [-0.248, 4.155, -15.014], [-8.71, 8.639, -15.086], [-8.908, 13.086, -14.969], [-4.388, 8.76, -14.904], [-4.462, 3.938, -14.764], [-6.473, 6.337, -14.283], [-2.278, 1.739, -14.174], [-11.156, 10.823, -14.245], [-6.501, 11.072, -14.147], [-2.382, 6.379, -14.109], [1.033, 3.779, -12.009], [-10.766, 8.87, -11.962], [-4.194, 8.638, -11.719], [-4.828, 4.418, -11.622], [-1.905, 3.077, -11.428], [4.215, 4.603, -11.401], [-7.056, 7.116, -11.417], [-2.04, 6.097, -11.134], [-6.951, 10.25, -11.111], [-9.118, 11.19, -9.378], [-9.025, 6.574, -9.334], [0.068, 2.236, -9.266], [-4.498, 6.64, -9.315], [0.148, 6.747, -9.322], [-8.959, 8.912, -7.866], [-4.476, 4.378, -7.773], [-4.454, 8.942, -7.784], [0.026, -0.062, -7.832], [-0.003, 4.5, -7.806], [-11.169, 8.936, -6.376], [-2.234, 8.936, -6.376], [-6.702, 8.936, -6.376], [2.234, 4.468, -6.376], [-2.234, 4.468, -6.376], [-6.702, 11.169, -4.653], [-2.234, 6.702, -4.653], [-6.702, 6.702, -4.653], [-11.169, 11.169, -4.653], [-2.234, 2.234, -4.653], [-8.936, 6.702, -2.929], [0.0, 6.702, -2.929], [-4.468, 6.702, -2.929], [-8.936, 11.169, -2.929], [0.0, 2.234, -2.929], [-8.936, 8.936, -1.464], [-4.468, 4.468, -1.464], [-4.468, 8.936, -1.464], [0.0, 0.0, -1.464], [0.0, 4.468, -1.464], [-11.169, 8.936, 0.0], [-2.234, 8.936, 0.0], [-6.702, 8.936, 0.0], [2.234, 4.468, 0.0], [-2.234, 4.468, 0.0], [-6.702, 11.169, 1.724], [-2.234, 6.702, 1.724], [-6.702, 6.702, 1.724], [-11.169, 11.169, 1.724], [-2.234, 2.234, 1.724], [-8.936, 6.702, 3.447], [0.0, 6.702, 3.447], [-4.468, 6.702, 3.447], [-8.936, 11.169, 3.447], [0.0, 2.234, 3.447], [-8.936, 8.936, 4.912], [-4.468, 4.468, 4.912], [-4.468, 8.936, 4.912], [0.0, 0.0, 4.912], [0.0, 4.468, 4.912], [-11.169, 8.936, 6.376], [-2.234, 8.936, 6.376], [-6.702, 8.936, 6.376], [2.234, 4.468, 6.376], [-2.234, 4.468, 6.376], [-6.895, 11.15, 8.028], [-2.311, 6.674, 8.105], [-6.534, 6.717, 8.067], [-11.265, 11.204, 8.178], [-2.15, 2.194, 8.143], [-8.902, 6.659, 9.583], [-8.96, 11.461, 9.806], [-0.031, 6.85, 9.791], [-0.075, 2.516, 9.983], [-4.454, 6.548, 10.005], [-9.457, 9.07, 10.345], [-1.868, 5.583, 11.434], [-5.016, 4.305, 12.17], [-2.16, 3.317, 12.446], [0.441, 5.866, 12.448], [2.693, 4.372, 12.538], [-3.552, 7.28, 12.542], [-8.325, 6.94, 12.544], [0.647, 2.187, 12.925], [-5.875, 9.02, 12.797], [-10.661, 8.87, 12.695], [-2.004, 5.589, 14.328], [2.078, 6.121, 14.967], [-7.08, 10.897, 14.837], [-5.682, 6.815, 14.987], [-3.342, 8.879, 14.957], [-4.599, 3.89, 15.38], [-0.007, 3.792, 15.853], [-8.551, 13.418, 15.687], [-8.715, 7.536, 15.657], [-2.446, 4.055, 17.956], [-10.944, 8.117, 18.004], [-1.481, 7.595, 18.092], [-9.829, 11.643, 17.944], [-7.297, 9.066, 18.086], [-0.08, 1.686, 18.267], [-3.937, 10.07, 18.191], [-4.736, 6.548, 18.105], [1.085, 5.173, 18.469], [-6.795, 7.116, 20.901], [-3.43, 8.045, 21.032], [-9.344, 9.501, 20.965], [-5.942, 10.561, 20.962], [1.622, 3.057, 21.058], [-8.469, 13.01, 20.965], [-1.008, 5.477, 21.076], [-2.025, 2.197, 21.159], [-4.469, 4.581, 21.004]]}}], "notes_on_the_results": {"notes": ["in cells 1 and 2 the two interfaces together are rich in the semiconductor's anions, as the search could choose among a face's endings and add atoms; a real contact with fewer to draw on could have another barrier", "at electron barriers under 0.16 eV the Fermi level is inside r²SCAN's own conduction band, whose electrons may hold the barrier up", "in all of its cells the two crystals have mixed, so the interface isn't abrupt: the barrier there is that of the mixed layer found, and not of the contact's own crystal and face, and the interface energy includes the heat of that reaction, as far as this thin cell and short search let it go", "the search could add or remove atoms at the chemical potentials given, as if from a reservoir, and the interface energy includes what that gained; had the two crystals been their only source, with pure elements left over or the alloy's proportions shifted, the same cells would give −1.64 J/m², or less if those elements reacted in turn", "along (001) this ordered alloy is a stack of pure planes, and the search tried only three of each face's four endings, so which parent compound's layer meets the contact, and a surplus of up to a plane, may come from that limit or from only a slight preference"]}, "run_times": ["structure search with the learned potential PET-MAD, 2 runs (77 to 131 atoms): 480 to 893 s each on 16 vCPUs (AMD EPYC).", "r²SCAN relaxation in our DFT code, 2 runs (77 to 131 atoms): 202 to 1,964 s each on 16 vCPUs (AMD EPYC).", "r²SCAN single point in our DFT code (77 atoms): 454 s on 16 vCPUs (AMD EPYC).", "r²SCAN single point in our DFT code (131 atoms): 589 s on 60 vCPUs (Intel Xeon)."]}